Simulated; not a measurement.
{"formula": "Pr2MgNi2", "space_group": "P4/mbm", "property": "Bader charges", "method": {"name": "r²SCAN, with Bader's analysis of the density", "program": "our DFT code", "known_error": "In our tests on ten compounds of lanthanides with 4f in the core, our DFT code's charge on the lanthanide was 0.03 to 0.08 e higher than VASP's, and no other element's differed by more."}, "notes": ["A Bader charge is not an oxidation state: in a salt it's usually smaller, and in an alloy it also counts how the atoms share the space.", "Our own script averages the atoms' charges, and gives any maximum of the density on a bond between two like atoms of a non-metal or metalloid to those atoms.", "Electrons between the atoms, as in an electride, count as an atom's unless the density has a maximum there.", "The remaining notes are on the crystal's structure and ground state.", "Pr is calculated as trivalent, with its 4f electrons held in the core, so their moment and levels are left out. Its PAW file is pslibrary's, regenerated with an added f projector that was set by agreement with VASP."], "values": {"mean_charges_e": {"Pr": 1.14, "Mg": 0.78, "Ni": -1.53}, "mean_basin_volumes_Å3": {"Pr": 23.1, "Mg": 14.5, "Ni": 25.1}}, "structure": {"cell": {"a": 7.547, "c": 3.893}, "sites": [["Pr", "4g", 0.1764, 0.6764, 0], ["Mg", "2b", 0, 0, 0.5], ["Ni", "4h", 0.3845, 0.8845, 0.5]], "relaxed_in": "r²SCAN", "starting_structure": "a calculated one from the Materials Project"}, "ground_state": {"method": "r²SCAN", "program": "our DFT code", "energy_above_hull_meV_per_atom": 0, "magnetic_order_without_4f_moments": "none"}, "run_times": {"this_property": ["Our DFT code, r²SCAN single point with Bader charges (10 atoms, 400 k-points): 39 s on 4 vCPUs (AMD EPYC)."]}}